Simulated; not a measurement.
{"formula": "Zr3Ge", "space_group": "P4_2/n", "property": "Bader charges", "method": {"name": "r²SCAN, with Bader's analysis of the density", "program": "our DFT code", "known_error": "In our tests on over 100 crystals, our DFT code's and VASP's mean charges of an element differed by 0.01 e in the median, and by about 0.3 e at most, in perchlorates, where our DFT code's match a calculation with all the electrons."}, "notes": ["Sites are numbered by element in the order of the structure's list, and are given only where an element's atoms differ by 0.05 e or more.", "A Bader charge is not an oxidation state: in a salt it's usually smaller, and in an alloy it also counts how the atoms share the space.", "Our own script averages the atoms' charges, and gives any maximum of the density on a bond between two like atoms of a non-metal or metalloid to those atoms.", "Electrons between the atoms, as in an electride, count as an atom's unless the density has a maximum there."], "structure": {"origin_choice": 2, "cell": {"a": 11.108, "c": 5.475}, "sites": [["Zr", "8g", 0.0342, 0.5701, 0.2425], ["Zr", "8g", 0.1106, 0.2229, 0.0287], ["Zr", "8g", 0.1434, 0.6682, 0.7174], ["Ge", "8g", 0.0454, 0.2083, 0.5371]], "relaxed_in": "r²SCAN", "starting_structure": "a calculated one from the Materials Project"}, "values": {"mean_charges_e": {"Zr": 0.69, "Ge": -2.08}, "charges_of_unlike_sites_e": {"Zr1": 0.56, "Zr2": 0.95, "Zr3": 0.58}, "mean_basin_volumes_Å3": {"Zr": 19.7, "Ge": 25.4}}, "ground_state": {"method": "r²SCAN", "program": "our DFT code", "energy_above_hull_meV_per_atom": 8, "magnetic_order": "none"}, "run_times": {"this_property": ["Our DFT code, r²SCAN single point with Bader charges (32 atoms, 160 k-points): 51 s on 16 vCPUs (AMD EPYC)."]}}